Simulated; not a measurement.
{"material": "amorphous As₄₄Ga₂₀Se₃₆", "nominal_atomic_percent": {"As": 44.0, "Ga": 20.0, "Se": 36.0}, "how_its_cells_were_made": "A learned potential (a NEP) cooled 6 melts of about 100 atoms (starting temperature 1200 K) at 0.7 K/ps, under 0.3 GPa, and another, PET-MAD, annealed them. VASP, in r²SCAN+rVV10 without spin, then relaxed each glass's atoms and volume at 0 K. The melts were cooled under a load, which was chosen to bring six trial glasses near their measured densities. So fast a quench leaves more disorder than a real glass has, and the composition may really crystallise or unmix.", "cells": 6, "density": {"method": "The volume that VASP's r²SCAN+rVV10 gave after the learned potential's quench.", "known_error": "It was about 4% under the measured density in 32 chalcogenide glasses and films.", "g_per_cm3": 4.71}, "thermal_conductivity": {"method": "Calculated by the harmonic theory of Allen and Feldman, in r²SCAN+rVV10 without spin, by our plane-wave PAW DFT code. That relaxed each cell's atoms again at its volume, to 0.003 eV/Å, and found its force constants by perturbation theory, at 420 eV and Γ. They were interpolated to 4×4×4 wavevectors, with the long-ranged forces of the Born charges. Those forces are left out in cells 1, 3 and 6, where the filled and empty levels at that k-point, which may be a defect's, lie within 0.5 eV, and the levels there are smeared by 0.05 eV. A mode's diffusivity sums its couplings to the others by the heat flux, and we gave that sum's delta function a Gaussian's standard deviation of 0.47 to 0.5 meV, which is four spacings of the lower half of the modes. The modes have Bose–Einstein statistics, and the structure is frozen at every temperature. Anharmonicity, the long free paths of sound waves, any electrons' heat and a film's interfaces are left out.", "known_error": "It usually reads low, and it failed its check on changes. For about 35 chalcogenide glasses and films at room temperature, it gave a median of about 0.75 of the measured value, and 0.6 to 1.15 for eight in ten. Most bulk selenides read about 0.7, as did Ge₂Sb₂Te₅, the best-measured film, while one laboratory's films and two Te-rich glasses mostly read high. It followed the changes among bulk Ge–Ga–Se glasses, but among like tellurides it did worse than assuming none. Other temperatures are unchecked, and many such glasses soften or crystallise below 600 K.", "numerical_tests": "In tests on about ten chalcogenide cells, another k-point moved the value at 300 K by up to 4%, and the recommended 500 eV by about 1% at most. Leaving out the Born charges' forces lowered it by 2 to 6%. VASP's force constants, with our own sum, gave 7% more in one cell. Twice the atoms moved GeSe₂'s by −1 ± 3%.", "at_300_k_w_per_m_k": 0.174, "its_standard_error_over_the_cells": 0.005, "by_cell_at_300_k_w_per_m_k": {"1": 0.174, "2": 0.16, "3": 0.167, "4": 0.198, "5": 0.172, "6": 0.173}, "thermal_diffusivity_at_300_k_mm2_per_s": 0.118, "by_temperature_w_per_m_k": {"100 K": 0.152, "150 K": 0.165, "200 K": 0.17, "250 K": 0.173, "300 K": 0.174, "400 K": 0.176, "500 K": 0.176, "600 K": 0.177}}, "minimum_thermal_conductivity": {"method": "Cahill and Pohl's formula, for comparison, with the speeds of sound from Voigt's averages of VASP's r²SCAN+rVV10 elastic constants. For those a learned potential proposed how the ions follow a strain.", "known_error": "It reads high. For about 35 chalcogenides, the value at 300 K was a median 1.3 times the measured one, and 1.1 to 2.1 for eight in ten. Such cells' Young's moduli average about 14% under the measured ones, so the speeds are probably a little low.", "longitudinal_and_transverse_speeds_km_per_s": [2.8, 1.54], "at_300_k_w_per_m_k": 0.36, "at_high_temperature_w_per_m_k": 0.37}, "thermodynamics": {"method": "Our harmonic sums over the same r²SCAN+rVV10 modes of our DFT code, at constant volume.", "known_error": "They weren't checked against measurements. They leave out anharmonicity, expansion, the glass transition and the configurational entropy.", "heat_capacity_j_per_g_k": {"100 K": 0.221, "150 K": 0.27, "200 K": 0.294, "250 K": 0.306, "300 K": 0.313, "400 K": 0.321, "500 K": 0.324, "600 K": 0.326}, "vibrational_entropy_at_300_k_j_per_k_and_mole_of_atoms": 38.4, "zero_point_energy_mev_per_atom": 28.3}, "vibrations": {"method": "Our sums over the same harmonic r²SCAN+rVV10 modes and Allen–Feldman diffusivities of our DFT code, with the cells pooled. A participation ratio is 1 where all atoms share a mode's energy equally.", "known_error": "They weren't checked against measurements. In four cells of various glasses, VASP's wavenumbers agreed within about 5 cm⁻¹ (root mean square). So small a cell describes the lowest band poorly, and overstates a localised mode's participation ratio.", "columns": ["per cent of the modes", "their mean diffusivity in mm²/s", "per cent of the conductivity at 300 K", "their mean participation ratio at Γ", "per cent of the infrared intensity at Γ, by the Born charges of cells 2, 4 and 5"], "by_wavenumber_per_cm": {"0 to 20": [1.3, 0.648, 7.3, 0.3, 0.1], "20 to 40": [5.9, 0.35, 18.5, 0.45, 1.2], "40 to 60": [8.7, 0.249, 19.4, 0.48, 1.6], "60 to 80": [10.2, 0.187, 16.9, 0.47, 2.6], "80 to 100": [9.7, 0.151, 12.9, 0.47, 4.1], "100 to 120": [7.8, 0.117, 8.1, 0.43, 3.4], "120 to 140": [5.3, 0.071, 3.3, 0.3, 3.3], "140 to 160": [3.2, 0.026, 0.7, 0.15, 3.0], "160 to 180": [4.4, 0.034, 1.3, 0.16, 6.3], "180 to 200": [5.8, 0.034, 1.7, 0.18, 8.1], "200 to 220": [8.2, 0.032, 2.2, 0.21, 12.8], "220 to 240": [10.8, 0.039, 3.4, 0.27, 20.9], "240 to 260": [10.2, 0.037, 3.0, 0.25, 13.1], "260 to 280": [5.6, 0.027, 1.2, 0.14, 12.9], "280 to 300": [2.4, 0.015, 0.3, 0.08, 6.1], "300 to 320": [0.4, 0.002, 0.0, 0.04, 0.6]}}, "dielectric_response": {"method": "Perturbation theory in r²SCAN+rVV10 by our DFT code, on one shifted k-point, with the ions' part from the harmonic modes at Γ. One soft mode can dominate that part in a cell, so these are medians over cells 2, 4 and 5.", "known_error": "These weren't checked against measurements, and defect levels in a quenched cell's gap can inflate them. In 99 chalcogenide cells the electronic constant was a median 6% above that of a method in VASP, and the static one 9%. In cells 2, 4 and 5, the program warned that the k-points may be too few for this response.", "electronic_dielectric_constant": 10.0, "static_dielectric_constant": 13.7, "mean_born_charges_e": {"As": 0.3, "Ga": 2.48, "Se": -1.76}}, "run_times": ["r²SCAN+rVV10 relaxation, perturbation theory and Allen–Feldman sums in our DFT code, 3 runs (100 atoms): 3,038 to 3,242 s each on 16 vCPUs (AMD EPYC).", "r²SCAN+rVV10 relaxation, perturbation theory with a field and Allen–Feldman sums in our DFT code, 3 runs (100 atoms): 3,446 to 3,594 s each on 16 vCPUs (AMD EPYC)."]}